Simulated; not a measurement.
{"formula": "V3Cu2", "space_group": "I4/mmm", "property": "magnetic moments under pressure", "method": {"name": "r²SCAN, from cells of slightly less and more volume with the shape and atoms relaxed, at 0 K", "program": "dft", "known_error": "In our tests of r²SCAN on three strongly magnetic metals, the net moment's fall with pressure was within 12% of the measured one in two of them, but three times too small in YFe₂, and in 29 crystals whose d ln m/d ln V was 1 or more, another meta-GGA found no magnetic order in half, and typically differed by a factor of two in the rest."}, "notes": ["r²SCAN can give V, Cr or Mn moments that are too large, or that the real metal lacks, and may then make it far too soft. In one test, on ten metals in which a third or more of the atoms were of those elements and had at least 1 μB, three bulk moduli were 24 to 43% below the measured ones, and the rest within 18%.", "The remaining notes are on the crystal's structure and ground state.", "r²SCAN can give a metal moments that are too large, or that the real one lacks, and can choose the wrong order."], "structure": {"cell": {"a": 3.024, "c": 13.973}, "sites": [["V", "2a", 0, 0, 0], ["V", "4e", 0, 0, 0.399], ["Cu", "4e", 0, 0, 0.2045]], "relaxed_in": "r²SCAN", "starting_structure": "a calculated one from the Open Quantum Materials Database"}, "values": {"log_moment_slope_with_log_volume": 4.05, "hydrostatic_bulk_modulus_GPa": 153}, "ground_state": {"method": "r²SCAN", "program": "dft", "energy_above_hull_meV_per_atom": 0, "magnetic_order": "antiferromagnetic"}, "notes_on_the_results": {"notes": ["With 2% less and more volume (steps of 0.02 in ln V), and the shape and atoms relaxed, in the same magnetic order, the pressure changes by +3.19 and −2.92 GPa, which is a bulk modulus of 153 GPa. Each 1% of volume changes a by 0.32% and c by 0.36%.", "The integral of the spin density's size, which is 0.66 μB per atom, changes by −8.48% when squeezed and by +7.73% when stretched, so d ln m/d ln V is 4.05."]}, "run_times": {"this_property": ["r²SCAN relaxation in a fixed cell, 6 runs (10 atoms, 672 k-points, spin-polarised): from 34 s (1 step) to 46 s (4 steps) on 16 vCPUs (AMD EPYC), summing to 3.9 min."]}}